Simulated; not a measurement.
{"formula": "HfO2", "space_group": "Pbca", "property": "point defect", "of": {"defect": "Ni on Hf's site"}, "method": {"name": "HSE06 supercell at one k-point, with the atoms relaxed from where r²SCAN left them after a search in PBEsol, and corrected for its size, with r²SCAN's changes of energy in a larger supercell of 192 atoms", "program": "VASP 6.6.1, with our DFT code for the band gap and the permittivities, and pydefect 0.10.1 for the correction", "known_error": "Twelve levels of V to Ni in five semiconductors, none an oxide or halide, lay 0.2 eV too near the valence band on average and up to 0.75; those tests had no larger supercell and no relaxation in the hybrid."}, "notes": ["Charges from +4 to −4 were calculated, in a supercell of 96 atoms whose images lie 10.5 Å apart. There, at one mean-value k-point, away from Γ, VASP relaxed 110 defect structures with PBEsol, and then, with r²SCAN, the best at each charge that the defect held. A relaxation stops, often at its first step in the second functional, once it is predicted to gain under 4 meV more in the first or 8 meV in the second, and that gain is counted. One that runs out of steps may have up to 50 meV left. The size correction (after Kumagai and Oba) uses a static permittivity of 19 to 23 by axis.", "Only the nearest neighbours are listed, so longer bonds may be left out.", "The remaining notes are on the crystal's structure and ground state.", "The measured crystal that matches it was made under high pressure, and may be only metastable at normal pressure.", "A real form can lie above another if it is made at high pressure or temperature. DFT can also misrank two forms, as r²SCAN puts rutile above anatase, and hcp Co above bcc.", "The gap in r²SCAN is typically 20 to 30% too narrow, by our tests."], "caution": "Some of these results are doubtful; see the notes after them.", "structure": {"cell": {"a": 5.063, "b": 10.012, "c": 5.23}, "sites": [["Hf", "8c", 0.2453, 0.1155, 0.0351], ["O", "8c", 0.0023, 0.0229, 0.7385], ["O", "8c", 0.1275, 0.7102, 0.3742]], "relaxed_in": "r²SCAN", "starting_structure": "a measured one from the Crystallography Open Database"}, "values": {"host_band_gap_eV": 5.97, "stable_charges": null, "transition_levels": [{"charges": "+4/+1", "above_valence_band_eV": 0.75, "below_conduction_band_eV": 5.22}, {"charges": "+1/-1", "above_valence_band_eV": null, "below_conduction_band_eV": null}, {"charges": "-1/-2", "above_valence_band_eV": 1.31, "below_conduction_band_eV": 4.66}, {"charges": "-2/-3", "above_valence_band_eV": 5.39, "below_conduction_band_eV": 0.57}, {"charges": "-3/-4", "above_valence_band_eV": 5.79, "below_conduction_band_eV": 0.17}], "capture_of_a_carrier": {"charge_before": -1, "captures": "electron", "zero_phonon_line_eV": 4.66, "relaxation_energy_eV": 1.05, "mean_phonon_energy_meV": 60, "huang_rhys_factor": 17.4, "classical_barrier_to_nonradiative_capture_eV": 3.12, "emission_peak_if_radiative_eV": 3.61, "emission_width_at_300_K_eV": 0.65}}, "ground_state": {"method": "r²SCAN", "program": "our DFT code", "energy_above_hull_meV_per_atom": 15, "magnetic_order": "none"}, "notes_on_the_results": {"notes": ["VASP then relaxed the perfect cell and nine of the defect's structures in HSE06, on the same lattice. The perfect cell's atoms moved by up to 0.02 Å, which gained 0.02 eV, and the defect's structures were given the same moves beforehand. The valence-band top is the perfect cell's highest level, moved by r²SCAN's step from its k-point to the true top, and the gap of 6.0 eV is HSE06's by our DFT code. These values leave out spin–orbit coupling, which hardly changes the ground state's gap.", "At a charge of 0 it was run only without spin, between two states that have spin. So a lower state there may have been missed, and the level that skips it isn't settled.", "With r²SCAN, VASP also relaxed the states that are stable or nearly so in a larger supercell, of 192 atoms whose images lie 14.2 Å apart, and corrected them likewise. That changed their energies by +0.09 eV at +4, +0.11 eV at +3, +0.12 eV at +2, +0.09 eV at +1, +0.02 eV at 0, +0.02 eV at −1, +0.01 eV at −2, −0.02 eV at −3 and +0.01 eV at −4. HSE06 wasn't run in that cell, and its energies at those charges are given the same changes.", "As the Fermi level rises through the gap, the defect's charge seems to go from +4 to +1, then −1, then −2, then −3, then −4. (+4/+1) lies 0.75 eV above the valence-band top and 5.22 eV below the conduction-band bottom. It takes more than one electron at once (negative U), and there the charge +3 lies 0.11 eV higher and +2 lies 0.01 eV higher. (+1/−1) isn't settled, and came out 1.20 eV above the valence-band top and 4.77 eV below the conduction-band bottom. It takes more than one electron at once (negative U), and there the charge 0 lies 0.52 eV higher. (−1/−2) lies 1.31 eV above the valence-band top and 4.66 eV below the conduction-band bottom. (−2/−3) lies 5.39 eV above the valence-band top and 0.57 eV below the conduction-band bottom. (−3/−4) lies 5.79 eV above the valence-band top and 0.17 eV below the conduction-band bottom.", "Counting from the valence-band top, the study from r²SCAN's energies, in the same gap, has (+4/+3) at 0.47 eV; (+3/+2) at 0.72 eV; (+2/0) at 1.06 eV; (0/−1) at 1.35 eV; (−1/−2) at 1.84 eV; (−2/−3) at 5.19 eV; (−3/−4) at 5.20 eV.", "At a charge of −2, with two unpaired electrons and 89% of the atoms' spin on one Ni, it has 5 O at 2.02 to 2.26 Å, where Hf had 7 O at 2.04 to 2.21 Å (of which 2 O are now 2.48 to 2.58 Å away), and lies 0.3 Å off the site. At a charge of −3, with one unpaired electron and 92% of the atoms' spin on one Ni, it has 3 O at 1.91 to 2.01 Å, where Hf had 7 O at 2.04 to 2.21 Å (of which 4 O are now 2.84 to 3.15 Å away), and lies 1.0 Å off the site. At a charge of −1, with three unpaired electrons and 69% of the atoms' spin on one Ni, it has 7 O at 2.05 to 2.24 Å, where Hf had 7 O at 2.04 to 2.21 Å. At a charge of −4, it has 3 O at 1.86 to 2.19 Å, where Hf had 7 O at 2.04 to 2.21 Å (of which 4 O are now 2.73 to 3.55 Å away), and lies 1.3 Å off the site. At a charge of +1, with one unpaired electron and 78% of the atoms' spin on one Ni, it has 6 O at 1.86 to 2.29 Å, where Hf had 7 O at 2.04 to 2.21 Å (of which 1 O is now 2.66 Å away), and lies 0.4 Å off the site, and one O atom has moved 1.3 Å off its site.", "The defect's own relaxation in HSE06 gained 0.07 eV at +4, 0.10 eV at +3, 0.05 eV at +2, 0.05 eV at +1, 0.03 eV at 0, 0.01 eV at −1, 0.02 eV at −2, 0.04 eV at −3 and 0.03 eV at −4.", "At a charge of −1 the defect can capture an electron from the conduction-band bottom, which frees 4.66 eV. The atoms then move, by 2.9 amu^½ Å in mass-weighted distance, and give 1.05 eV to phonons, so the emission peaks at 3.61 eV. Of that relaxation, 0.32 eV is the correction for the cell's size, mostly for the ions' polarisation beyond it. The motion and its forces are only those within the cell. By the forces that set off that motion, the phonons' mean energy is 60 meV, and so the Huang–Rhys factor is 17. That makes the band 0.59 eV wide at half its height in the cold, and 0.65 eV at 300 K. The two states' parabolas cross 3.1 eV up, which is the classical barrier to capture without light. Any error in HSE06's gap passes into these energies. Stiff modes rule the phonons' mean energy, so the Huang–Rhys factor is a lower bound. This isn't the light of a transition within Ni's own d or f shells, which wasn't calculated. In our one test, HSE06 put the emission of C in GaN 0.6 eV too low.", "At a charge of 0 and −4 at least one starting structure didn't settle, or rearranged the whole cell, and is left out. Where Ni has a partly filled d or f shell, its levels are less sure, since its starting structures and spins are r²SCAN's, and a hybrid too can misplace such a shell. That near the conduction-band bottom, and at so high a charge, (−3/−4) may not lie in the gap at all, given the error of the correction for the cell's size.", "HSE06 often makes so wide a gap too narrow, by a few tenths of an eV or, in the widest, by over 2 eV, so levels may lie further from one edge or both than is given, and one just inside the true gap may be missed.", "The remaining notes are on the crystal's structure and ground state.", "The crystal lies 15 meV per atom above another structure of this formula, a measured one (COD 1528988) in space group P2_1/c."]}, "run_times": {"this_property": ["Our DFT code, r²SCAN single point (24 atoms, 48 k-points): 27 s on 4 vCPUs (AMD EPYC 7R43).", "Our DFT code, HSE06 single point with band energies (24 atoms, 18 k-points, bands at 8 k-points): 4.3 min on 16 vCPUs (Intel Xeon).", "Our DFT code, r²SCAN single point with band energies (24 atoms, 64 k-points, bands at 4 k-points): 20 s on 4 vCPUs (AMD EPYC).", "Our DFT code, r²SCAN DFPT Γ-point phonons, permittivity and Born charges with their ground state (24 atoms, 48 k-points, further k-points of its own for the field's response): 2.5 min on 4 vCPUs (AMD EPYC 9R05).", "pydefect, finite-size charge corrections, 115 runs: 2 to 4 s each on 4 vCPUs, summing to 4.9 min.", "Its runs, timed or not, include those on the perfect crystal, and the semilocal search for the defect's structures."]}}